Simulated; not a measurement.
{"series": "H, at the vacancy that O207 leaves in a stack of Al₂O₃ on Al₀.₂₅Ga₀.₇₅N(0001), and in stacks of the same bonding, by the channel's share of Al", "what_changes": "the channel's share of Al", "about": "These values are gathered from the members' own records, and the series may have further members that aren't given here. A pair of members is compared in the methods that have both. The methods disagree on it if two put it in opposite orders, each by more than any stated margin, and it's otherwise too close to tell if one is within that margin. Signs are counted likewise. A percentage is null where the mean size is within the margin. Agreement between methods doesn't show that they're right.", "quantities": [{"quantity": "the binding energy against the free atoms or radicals, in eV, with the Fermi level at mid-gap in the material that each member names", "methods_and_checks": [{"for": ["0%: a vacancy of O, with GaN"], "about": "Plane-wave PAW DFT, with waves that fade out about a cutoff of 510 eV and end at 561, the one k-point (¼, ¼, ¼) and 0.01 eV of Gaussian smearing. The meta-GGA r²SCAN and the screened hybrid HSE06 each relaxed all the atoms, at a fixed lattice. The learned potential PET-MAD proposed the forms. Each defect is in its lowest held charge, and a group such as OH is whole unless a note says otherwise. A layer's band edges are calculated apart, in the same functional on a k-mesh, and lined up by the potential at its inner atoms. They are the bulk material's, and lack a thin layer's confinement, though a monolayer's are those of the lone sheet. A crystal's have r²SCAN's shift from spin–orbit coupling, which nothing else has, and a glass's lie in the tails of its bands. Against 10 measured activation energies of H₂'s reaction with dangling bonds and of the H's loss, with zero-point terms, HSE06 was 0.35 eV off on average (16% of their size). That missed our marks, but beat predicting no change between like cases. The others' mean misses were: HISS 0.36 eV (17%), r²SCAN 0.39 eV (18%). At the Si and Ge of a channel, its barriers counted from H₂ in the gas were on average 0.33 eV too low (21%), and its energies to free an H atom 0.48 eV too high (18%). Some of the measured barriers count from H₂ dissolved in the oxide, which could move that first error by 0.1 eV (6%) either way. Those are all in Si, SiGe, SiC or SiO₂, and no other material's, passivant's or step's energy was checked. r²SCAN's anharmonic X–H stretches were on average 2.6% from 12 measured ones, some of them on free surfaces. That failed our check, as it did no better between like cases than predicting no change. Against 10 measured levels of dangling bonds at Si and SiC under SiO₂, HSE06 was 0.58 eV off on average (28% of the gap). That failed our check, as it did no better between like cases than predicting no change. On Si its +1/0 levels were on average 0.31 eV too low (28%), and its 0/−1 levels 0.13 eV too high (12%). On SiC those of a C adatom over a second-layer C, which may not be the measured centre, were 2.01 eV too high (62%). On the hollow site, which was tried afterwards, its +1/0 level was 0.43 eV too low (13%), and its 0/−1 level 0.92 eV too high (28%). Against 46 measured levels of main-group defects in bulk crystals, placed in the middle of such stacks' channels, HSE06 gave a value for 43, and was 0.13 eV off on average (7% of the gap). That missed our marks, but beat predicting no change between like cases. Against 24 measured levels of transition metals placed likewise, HSE06 was 0.18 eV off on average (13% of the gap). That passed our check. Against 9 measured levels in insulators, which are less surely assigned, HSE06 gave a value for 7, and was 0.54 eV off on average (8% of the insulator's calculated gap), mostly too low. That missed our marks, but beat predicting no change between like cases. Against 36 measured valence offsets at insulators, HSE06 was 0.73 eV off on average (36% of their size), mostly too low. That missed our marks, but beat predicting no change between like cases. HSE06's isotropic hyperfine couplings were a median of 22% from 9 measured ones. That missed our marks, but beat predicting no change between like cases. For Al₂O₃ on GaN(0001), the HSE06 barrier for holes from GaN into amorphous Al₂O₃, at its (0001) face, is 0.65 eV (60%) under the median of 5 laboratories' measurements, which span 1.4 eV. For Al₂O₃ on GaN(0001), the HSE06 barrier for holes from GaN into amorphous Al₂O₃, at its (000-1) face, is 0.56 eV (28%) under one laboratory's measurement. For Al₂O₃ on GaN(0001), the HSE06 barrier for electrons from GaN into amorphous Al₂O₃, at its (0001) face, is 0.40 eV (18%) under one laboratory's measurement. On Al₂O₃ on GaN(0001): The disorder of so small a cell leaves a built-in field of about 0.9 V/nm in the film, in HSE06, which shifts its levels with depth. The Al₂O₃ has partly ordered, following the crystal, with its O in five planes, so it is no true glass, though its band edges are taken as the glass's."}, {"for": ["25%: a vacancy of O, with Al₀.₂₅Ga₀.₇₅N"], "about": "Plane-wave PAW DFT, with waves that fade out about a cutoff of 510 eV and end at 561, the one k-point (¼, ¼, ¼) and 0.01 eV of Gaussian smearing. The meta-GGA r²SCAN and the screened hybrid HSE06 each relaxed all the atoms, at a fixed lattice. The learned potential PET-MAD proposed the forms. Each defect is in its lowest held charge, and a group such as OH is whole unless a note says otherwise. A layer's band edges are calculated apart, in the same functional on a k-mesh, and lined up by the potential at its inner atoms. They are the bulk material's, and lack a thin layer's confinement, though a monolayer's are those of the lone sheet. A crystal's have r²SCAN's shift from spin–orbit coupling, which nothing else has, and a glass's lie in the tails of its bands. Against 10 measured activation energies of H₂'s reaction with dangling bonds and of the H's loss, with zero-point terms, HSE06 was 0.35 eV off on average (16% of their size). That missed our marks, but beat predicting no change between like cases. The others' mean misses were: HISS 0.36 eV (17%), r²SCAN 0.39 eV (18%). At the Si and Ge of a channel, its barriers counted from H₂ in the gas were on average 0.33 eV too low (21%), and its energies to free an H atom 0.48 eV too high (18%). Some of the measured barriers count from H₂ dissolved in the oxide, which could move that first error by 0.1 eV (6%) either way. Those are all in Si, SiGe, SiC or SiO₂, and no other material's, passivant's or step's energy was checked. r²SCAN's anharmonic X–H stretches were on average 2.6% from 12 measured ones, some of them on free surfaces. That failed our check, as it did no better between like cases than predicting no change. Against 10 measured levels of dangling bonds at Si and SiC under SiO₂, HSE06 was 0.58 eV off on average (28% of the gap). That failed our check, as it did no better between like cases than predicting no change. On Si its +1/0 levels were on average 0.31 eV too low (28%), and its 0/−1 levels 0.13 eV too high (12%). On SiC those of a C adatom over a second-layer C, which may not be the measured centre, were 2.01 eV too high (62%). On the hollow site, which was tried afterwards, its +1/0 level was 0.43 eV too low (13%), and its 0/−1 level 0.92 eV too high (28%). Against 46 measured levels of main-group defects in bulk crystals, placed in the middle of such stacks' channels, HSE06 gave a value for 43, and was 0.13 eV off on average (7% of the gap). That missed our marks, but beat predicting no change between like cases. Against 24 measured levels of transition metals placed likewise, HSE06 was 0.18 eV off on average (13% of the gap). That passed our check. Against 9 measured levels in insulators, which are less surely assigned, HSE06 gave a value for 7, and was 0.54 eV off on average (8% of the insulator's calculated gap), mostly too low. That missed our marks, but beat predicting no change between like cases. Against 36 measured valence offsets at insulators, HSE06 was 0.73 eV off on average (36% of their size), mostly too low. That missed our marks, but beat predicting no change between like cases. HSE06's isotropic hyperfine couplings were a median of 22% from 9 measured ones. That missed our marks, but beat predicting no change between like cases. For Al₂O₃ on Al₀.₂₅Ga₀.₇₅N(0001), the HSE06 barrier for holes from Al₀.₂₅Ga₀.₇₅N into amorphous Al₂O₃, at its (0001) face, is 0.77 eV (77%) under the median of 2 laboratories' measurements. For Al₂O₃ on Al₀.₂₅Ga₀.₇₅N(0001), the HSE06 barrier for electrons from Al₀.₂₅Ga₀.₇₅N into amorphous Al₂O₃, at its (0001) face, is 0.64 eV (30%) under one laboratory's measurement. On Al₂O₃ on Al₀.₂₅Ga₀.₇₅N(0001): The disorder of so small a cell leaves a built-in field of about 0.6 V/nm in the film, in HSE06, which shifts its levels with depth. The Al₂O₃ has partly ordered, following the crystal, with its O in five planes, so it is no true glass, though its band edges are taken as the glass's."}], "members": [{"member": "0%: a vacancy of O, with GaN", "note": "At mid-gap HSE06 has the charge +2 when bare, and +3 with the passivant. In HSE06's charge +3 the passivant has left the vacancy's neighbours, and bonds only to O217. The vacancy has itself moved or spread, so that charge's energies and levels include a rearrangement. This site's other passivants may count from the higher form, so their energies needn't compare with these. Bare: In HSE06's charge +2 the form given has rebonded, so that the defect left the site at which it was made, or spread into the glass. A level to a charge that stayed includes that rearrangement, which needn't be undone when the carrier returns. With the passivant: In HSE06 these atoms have left their sites in the clean stack, by up to 1.8 Å: in charge +3, O217; in charge −1, H286. The energies and levels of such a charge include that rearrangement.", "HSE06": 2.06, "HISS": 2.03, "r²SCAN": 1.89}, {"member": "25%: a vacancy of O, with Al₀.₂₅Ga₀.₇₅N", "note": "At mid-gap HSE06 has the charge +2 when bare, and +3 with the passivant. In HSE06's charge +3 the passivant has left the vacancy's neighbours, and bonds only to O217. The vacancy has itself moved or spread, so that charge's energies and levels include a rearrangement. In HSE06's charge +2 the passivant has left the vacancy's neighbours, and bonds only to O217. The vacancy has itself moved or spread, so that charge's energies and levels include a rearrangement. This site's other passivants may count from the higher form, so their energies needn't compare with these. Bare: In HSE06's charge +2 the form given has rebonded, so that the defect left the site at which it was made, or spread into the glass. A level to a charge that stayed includes that rearrangement, which needn't be undone when the carrier returns. Bare: In r²SCAN charge +2 lies 1.03 eV lower, by its relaxation alone, once the defect has moved in another way, which isn't counted here. With the passivant: In r²SCAN charge +3 lies 0.50 eV lower, by its relaxation alone, once the defect has moved to a site nearby, which isn't counted here. With the passivant: In HSE06 these atoms have left their sites in the clean stack, by up to 1.9 Å: in charge +3 and +2, O217. The energies and levels of such a charge include that rearrangement.", "HSE06": 1.99, "HISS": 1.96, "r²SCAN": 1.84}], "agreement": {"margin": 0.05, "all methods": {"on_each_member's_sign": {"agree": 2, "disagree": 0}, "on_each_pair's_order": {"agree": 0, "disagree": 0, "too_close_to_tell": 1}}, "HISS against HSE06": {"on_each_member's_sign": {"agree": 2, "disagree": 0}, "on_each_pair's_order": {"agree": 1, "disagree": 0}, "mean_difference": -0.03, "mean_absolute_difference_as_percent_of_the_mean_size": 1.5, "mean_absolute_difference_in_changes_between_members_as_percent_of_their_mean_size": 0.0}, "r²SCAN against HSE06": {"on_each_member's_sign": {"agree": 2, "disagree": 0}, "on_each_pair's_order": {"agree": 0, "disagree": 0, "too_close_to_tell": 1}, "mean_difference": -0.16, "mean_absolute_difference_as_percent_of_the_mean_size": 7.9, "mean_absolute_difference_in_changes_between_members_as_percent_of_their_mean_size": 28.6}}}, {"quantity": "the energy that passivation takes up, in eV, with atoms exchanged with their elements and the Fermi level at mid-gap in the material that each member names", "methods_and_checks": [{"for": ["0%: a vacancy of O, with GaN"], "about": "Plane-wave PAW DFT, with waves that fade out about a cutoff of 510 eV and end at 561, the one k-point (¼, ¼, ¼) and 0.01 eV of Gaussian smearing. The meta-GGA r²SCAN and the screened hybrid HSE06 each relaxed all the atoms, at a fixed lattice. The learned potential PET-MAD proposed the forms. Each defect is in its lowest held charge, and a group such as OH is whole unless a note says otherwise. A layer's band edges are calculated apart, in the same functional on a k-mesh, and lined up by the potential at its inner atoms. They are the bulk material's, and lack a thin layer's confinement, though a monolayer's are those of the lone sheet. A crystal's have r²SCAN's shift from spin–orbit coupling, which nothing else has, and a glass's lie in the tails of its bands. Against 10 measured activation energies of H₂'s reaction with dangling bonds and of the H's loss, with zero-point terms, HSE06 was 0.35 eV off on average (16% of their size). That missed our marks, but beat predicting no change between like cases. The others' mean misses were: HISS 0.36 eV (17%), r²SCAN 0.39 eV (18%). At the Si and Ge of a channel, its barriers counted from H₂ in the gas were on average 0.33 eV too low (21%), and its energies to free an H atom 0.48 eV too high (18%). Some of the measured barriers count from H₂ dissolved in the oxide, which could move that first error by 0.1 eV (6%) either way. Those are all in Si, SiGe, SiC or SiO₂, and no other material's, passivant's or step's energy was checked. r²SCAN's anharmonic X–H stretches were on average 2.6% from 12 measured ones, some of them on free surfaces. That failed our check, as it did no better between like cases than predicting no change. Against 10 measured levels of dangling bonds at Si and SiC under SiO₂, HSE06 was 0.58 eV off on average (28% of the gap). That failed our check, as it did no better between like cases than predicting no change. On Si its +1/0 levels were on average 0.31 eV too low (28%), and its 0/−1 levels 0.13 eV too high (12%). On SiC those of a C adatom over a second-layer C, which may not be the measured centre, were 2.01 eV too high (62%). On the hollow site, which was tried afterwards, its +1/0 level was 0.43 eV too low (13%), and its 0/−1 level 0.92 eV too high (28%). Against 46 measured levels of main-group defects in bulk crystals, placed in the middle of such stacks' channels, HSE06 gave a value for 43, and was 0.13 eV off on average (7% of the gap). That missed our marks, but beat predicting no change between like cases. Against 24 measured levels of transition metals placed likewise, HSE06 was 0.18 eV off on average (13% of the gap). That passed our check. Against 9 measured levels in insulators, which are less surely assigned, HSE06 gave a value for 7, and was 0.54 eV off on average (8% of the insulator's calculated gap), mostly too low. That missed our marks, but beat predicting no change between like cases. Against 36 measured valence offsets at insulators, HSE06 was 0.73 eV off on average (36% of their size), mostly too low. That missed our marks, but beat predicting no change between like cases. HSE06's isotropic hyperfine couplings were a median of 22% from 9 measured ones. That missed our marks, but beat predicting no change between like cases. For Al₂O₃ on GaN(0001), the HSE06 barrier for holes from GaN into amorphous Al₂O₃, at its (0001) face, is 0.65 eV (60%) under the median of 5 laboratories' measurements, which span 1.4 eV. For Al₂O₃ on GaN(0001), the HSE06 barrier for holes from GaN into amorphous Al₂O₃, at its (000-1) face, is 0.56 eV (28%) under one laboratory's measurement. For Al₂O₃ on GaN(0001), the HSE06 barrier for electrons from GaN into amorphous Al₂O₃, at its (0001) face, is 0.40 eV (18%) under one laboratory's measurement. On Al₂O₃ on GaN(0001): The disorder of so small a cell leaves a built-in field of about 0.9 V/nm in the film, in HSE06, which shifts its levels with depth. The Al₂O₃ has partly ordered, following the crystal, with its O in five planes, so it is no true glass, though its band edges are taken as the glass's."}, {"for": ["25%: a vacancy of O, with Al₀.₂₅Ga₀.₇₅N"], "about": "Plane-wave PAW DFT, with waves that fade out about a cutoff of 510 eV and end at 561, the one k-point (¼, ¼, ¼) and 0.01 eV of Gaussian smearing. The meta-GGA r²SCAN and the screened hybrid HSE06 each relaxed all the atoms, at a fixed lattice. The learned potential PET-MAD proposed the forms. Each defect is in its lowest held charge, and a group such as OH is whole unless a note says otherwise. A layer's band edges are calculated apart, in the same functional on a k-mesh, and lined up by the potential at its inner atoms. They are the bulk material's, and lack a thin layer's confinement, though a monolayer's are those of the lone sheet. A crystal's have r²SCAN's shift from spin–orbit coupling, which nothing else has, and a glass's lie in the tails of its bands. Against 10 measured activation energies of H₂'s reaction with dangling bonds and of the H's loss, with zero-point terms, HSE06 was 0.35 eV off on average (16% of their size). That missed our marks, but beat predicting no change between like cases. The others' mean misses were: HISS 0.36 eV (17%), r²SCAN 0.39 eV (18%). At the Si and Ge of a channel, its barriers counted from H₂ in the gas were on average 0.33 eV too low (21%), and its energies to free an H atom 0.48 eV too high (18%). Some of the measured barriers count from H₂ dissolved in the oxide, which could move that first error by 0.1 eV (6%) either way. Those are all in Si, SiGe, SiC or SiO₂, and no other material's, passivant's or step's energy was checked. r²SCAN's anharmonic X–H stretches were on average 2.6% from 12 measured ones, some of them on free surfaces. That failed our check, as it did no better between like cases than predicting no change. Against 10 measured levels of dangling bonds at Si and SiC under SiO₂, HSE06 was 0.58 eV off on average (28% of the gap). That failed our check, as it did no better between like cases than predicting no change. On Si its +1/0 levels were on average 0.31 eV too low (28%), and its 0/−1 levels 0.13 eV too high (12%). On SiC those of a C adatom over a second-layer C, which may not be the measured centre, were 2.01 eV too high (62%). On the hollow site, which was tried afterwards, its +1/0 level was 0.43 eV too low (13%), and its 0/−1 level 0.92 eV too high (28%). Against 46 measured levels of main-group defects in bulk crystals, placed in the middle of such stacks' channels, HSE06 gave a value for 43, and was 0.13 eV off on average (7% of the gap). That missed our marks, but beat predicting no change between like cases. Against 24 measured levels of transition metals placed likewise, HSE06 was 0.18 eV off on average (13% of the gap). That passed our check. Against 9 measured levels in insulators, which are less surely assigned, HSE06 gave a value for 7, and was 0.54 eV off on average (8% of the insulator's calculated gap), mostly too low. That missed our marks, but beat predicting no change between like cases. Against 36 measured valence offsets at insulators, HSE06 was 0.73 eV off on average (36% of their size), mostly too low. That missed our marks, but beat predicting no change between like cases. HSE06's isotropic hyperfine couplings were a median of 22% from 9 measured ones. That missed our marks, but beat predicting no change between like cases. For Al₂O₃ on Al₀.₂₅Ga₀.₇₅N(0001), the HSE06 barrier for holes from Al₀.₂₅Ga₀.₇₅N into amorphous Al₂O₃, at its (0001) face, is 0.77 eV (77%) under the median of 2 laboratories' measurements. For Al₂O₃ on Al₀.₂₅Ga₀.₇₅N(0001), the HSE06 barrier for electrons from Al₀.₂₅Ga₀.₇₅N into amorphous Al₂O₃, at its (0001) face, is 0.64 eV (30%) under one laboratory's measurement. On Al₂O₃ on Al₀.₂₅Ga₀.₇₅N(0001): The disorder of so small a cell leaves a built-in field of about 0.6 V/nm in the film, in HSE06, which shifts its levels with depth. The Al₂O₃ has partly ordered, following the crystal, with its O in five planes, so it is no true glass, though its band edges are taken as the glass's."}], "members": [{"member": "0%: a vacancy of O, with GaN", "note": "At mid-gap HSE06 has the charge +2 when bare, and +3 with the passivant. In HSE06's charge +3 the passivant has left the vacancy's neighbours, and bonds only to O217. The vacancy has itself moved or spread, so that charge's energies and levels include a rearrangement. This site's other passivants may count from the higher form, so their energies needn't compare with these. Bare: In HSE06's charge +2 the form given has rebonded, so that the defect left the site at which it was made, or spread into the glass. A level to a charge that stayed includes that rearrangement, which needn't be undone when the carrier returns. With the passivant: In HSE06 these atoms have left their sites in the clean stack, by up to 1.8 Å: in charge +3, O217; in charge −1, H286. The energies and levels of such a charge include that rearrangement.", "HSE06": 0.21, "HISS": 0.23, "r²SCAN": 0.44}, {"member": "25%: a vacancy of O, with Al₀.₂₅Ga₀.₇₅N", "note": "At mid-gap HSE06 has the charge +2 when bare, and +3 with the passivant. In HSE06's charge +3 the passivant has left the vacancy's neighbours, and bonds only to O217. The vacancy has itself moved or spread, so that charge's energies and levels include a rearrangement. In HSE06's charge +2 the passivant has left the vacancy's neighbours, and bonds only to O217. The vacancy has itself moved or spread, so that charge's energies and levels include a rearrangement. This site's other passivants may count from the higher form, so their energies needn't compare with these. Bare: In HSE06's charge +2 the form given has rebonded, so that the defect left the site at which it was made, or spread into the glass. A level to a charge that stayed includes that rearrangement, which needn't be undone when the carrier returns. Bare: In r²SCAN charge +2 lies 1.03 eV lower, by its relaxation alone, once the defect has moved in another way, which isn't counted here. With the passivant: In r²SCAN charge +3 lies 0.50 eV lower, by its relaxation alone, once the defect has moved to a site nearby, which isn't counted here. With the passivant: In HSE06 these atoms have left their sites in the clean stack, by up to 1.9 Å: in charge +3 and +2, O217. The energies and levels of such a charge include that rearrangement.", "HSE06": 0.27, "HISS": 0.3, "r²SCAN": 0.5}], "agreement": {"margin": 0.05, "all methods": {"on_each_member's_sign": {"agree": 2, "disagree": 0}, "on_each_pair's_order": {"agree": 1, "disagree": 0}}, "HISS against HSE06": {"on_each_member's_sign": {"agree": 2, "disagree": 0}, "on_each_pair's_order": {"agree": 1, "disagree": 0}, "mean_difference": 0.025, "mean_absolute_difference_as_percent_of_the_mean_size": 10.4, "mean_absolute_difference_in_changes_between_members_as_percent_of_their_mean_size": 16.7}, "r²SCAN against HSE06": {"on_each_member's_sign": {"agree": 2, "disagree": 0}, "on_each_pair's_order": {"agree": 1, "disagree": 0}, "mean_difference": 0.23, "mean_absolute_difference_as_percent_of_the_mean_size": 95.8, "mean_absolute_difference_in_changes_between_members_as_percent_of_their_mean_size": 0.0}}}, {"quantity": "the level +3/+1 with the passivant, in eV over the valence edge of the material that each member names", "methods_and_checks": [{"for": ["0%: a vacancy of O, with GaN"], "about": "Plane-wave PAW DFT, with waves that fade out about a cutoff of 510 eV and end at 561, the one k-point (¼, ¼, ¼) and 0.01 eV of Gaussian smearing. The meta-GGA r²SCAN and the screened hybrid HSE06 each relaxed all the atoms, at a fixed lattice. The learned potential PET-MAD proposed the forms. Each defect is in its lowest held charge, and a group such as OH is whole unless a note says otherwise. A layer's band edges are calculated apart, in the same functional on a k-mesh, and lined up by the potential at its inner atoms. They are the bulk material's, and lack a thin layer's confinement, though a monolayer's are those of the lone sheet. A crystal's have r²SCAN's shift from spin–orbit coupling, which nothing else has, and a glass's lie in the tails of its bands. Against 10 measured activation energies of H₂'s reaction with dangling bonds and of the H's loss, with zero-point terms, HSE06 was 0.35 eV off on average (16% of their size). That missed our marks, but beat predicting no change between like cases. The others' mean misses were: HISS 0.36 eV (17%), r²SCAN 0.39 eV (18%). At the Si and Ge of a channel, its barriers counted from H₂ in the gas were on average 0.33 eV too low (21%), and its energies to free an H atom 0.48 eV too high (18%). Some of the measured barriers count from H₂ dissolved in the oxide, which could move that first error by 0.1 eV (6%) either way. Those are all in Si, SiGe, SiC or SiO₂, and no other material's, passivant's or step's energy was checked. r²SCAN's anharmonic X–H stretches were on average 2.6% from 12 measured ones, some of them on free surfaces. That failed our check, as it did no better between like cases than predicting no change. Against 10 measured levels of dangling bonds at Si and SiC under SiO₂, HSE06 was 0.58 eV off on average (28% of the gap). That failed our check, as it did no better between like cases than predicting no change. On Si its +1/0 levels were on average 0.31 eV too low (28%), and its 0/−1 levels 0.13 eV too high (12%). On SiC those of a C adatom over a second-layer C, which may not be the measured centre, were 2.01 eV too high (62%). On the hollow site, which was tried afterwards, its +1/0 level was 0.43 eV too low (13%), and its 0/−1 level 0.92 eV too high (28%). Against 46 measured levels of main-group defects in bulk crystals, placed in the middle of such stacks' channels, HSE06 gave a value for 43, and was 0.13 eV off on average (7% of the gap). That missed our marks, but beat predicting no change between like cases. Against 24 measured levels of transition metals placed likewise, HSE06 was 0.18 eV off on average (13% of the gap). That passed our check. Against 9 measured levels in insulators, which are less surely assigned, HSE06 gave a value for 7, and was 0.54 eV off on average (8% of the insulator's calculated gap), mostly too low. That missed our marks, but beat predicting no change between like cases. Against 36 measured valence offsets at insulators, HSE06 was 0.73 eV off on average (36% of their size), mostly too low. That missed our marks, but beat predicting no change between like cases. HSE06's isotropic hyperfine couplings were a median of 22% from 9 measured ones. That missed our marks, but beat predicting no change between like cases. For Al₂O₃ on GaN(0001), the HSE06 barrier for holes from GaN into amorphous Al₂O₃, at its (0001) face, is 0.65 eV (60%) under the median of 5 laboratories' measurements, which span 1.4 eV. For Al₂O₃ on GaN(0001), the HSE06 barrier for holes from GaN into amorphous Al₂O₃, at its (000-1) face, is 0.56 eV (28%) under one laboratory's measurement. For Al₂O₃ on GaN(0001), the HSE06 barrier for electrons from GaN into amorphous Al₂O₃, at its (0001) face, is 0.40 eV (18%) under one laboratory's measurement. On Al₂O₃ on GaN(0001): The disorder of so small a cell leaves a built-in field of about 0.9 V/nm in the film, in HSE06, which shifts its levels with depth. The Al₂O₃ has partly ordered, following the crystal, with its O in five planes, so it is no true glass, though its band edges are taken as the glass's."}, {"for": ["25%: a vacancy of O, with Al₀.₂₅Ga₀.₇₅N"], "about": "Plane-wave PAW DFT, with waves that fade out about a cutoff of 510 eV and end at 561, the one k-point (¼, ¼, ¼) and 0.01 eV of Gaussian smearing. The meta-GGA r²SCAN and the screened hybrid HSE06 each relaxed all the atoms, at a fixed lattice. The learned potential PET-MAD proposed the forms. Each defect is in its lowest held charge, and a group such as OH is whole unless a note says otherwise. A layer's band edges are calculated apart, in the same functional on a k-mesh, and lined up by the potential at its inner atoms. They are the bulk material's, and lack a thin layer's confinement, though a monolayer's are those of the lone sheet. A crystal's have r²SCAN's shift from spin–orbit coupling, which nothing else has, and a glass's lie in the tails of its bands. Against 10 measured activation energies of H₂'s reaction with dangling bonds and of the H's loss, with zero-point terms, HSE06 was 0.35 eV off on average (16% of their size). That missed our marks, but beat predicting no change between like cases. The others' mean misses were: HISS 0.36 eV (17%), r²SCAN 0.39 eV (18%). At the Si and Ge of a channel, its barriers counted from H₂ in the gas were on average 0.33 eV too low (21%), and its energies to free an H atom 0.48 eV too high (18%). Some of the measured barriers count from H₂ dissolved in the oxide, which could move that first error by 0.1 eV (6%) either way. Those are all in Si, SiGe, SiC or SiO₂, and no other material's, passivant's or step's energy was checked. r²SCAN's anharmonic X–H stretches were on average 2.6% from 12 measured ones, some of them on free surfaces. That failed our check, as it did no better between like cases than predicting no change. Against 10 measured levels of dangling bonds at Si and SiC under SiO₂, HSE06 was 0.58 eV off on average (28% of the gap). That failed our check, as it did no better between like cases than predicting no change. On Si its +1/0 levels were on average 0.31 eV too low (28%), and its 0/−1 levels 0.13 eV too high (12%). On SiC those of a C adatom over a second-layer C, which may not be the measured centre, were 2.01 eV too high (62%). On the hollow site, which was tried afterwards, its +1/0 level was 0.43 eV too low (13%), and its 0/−1 level 0.92 eV too high (28%). Against 46 measured levels of main-group defects in bulk crystals, placed in the middle of such stacks' channels, HSE06 gave a value for 43, and was 0.13 eV off on average (7% of the gap). That missed our marks, but beat predicting no change between like cases. Against 24 measured levels of transition metals placed likewise, HSE06 was 0.18 eV off on average (13% of the gap). That passed our check. Against 9 measured levels in insulators, which are less surely assigned, HSE06 gave a value for 7, and was 0.54 eV off on average (8% of the insulator's calculated gap), mostly too low. That missed our marks, but beat predicting no change between like cases. Against 36 measured valence offsets at insulators, HSE06 was 0.73 eV off on average (36% of their size), mostly too low. That missed our marks, but beat predicting no change between like cases. HSE06's isotropic hyperfine couplings were a median of 22% from 9 measured ones. That missed our marks, but beat predicting no change between like cases. For Al₂O₃ on Al₀.₂₅Ga₀.₇₅N(0001), the HSE06 barrier for holes from Al₀.₂₅Ga₀.₇₅N into amorphous Al₂O₃, at its (0001) face, is 0.77 eV (77%) under the median of 2 laboratories' measurements. For Al₂O₃ on Al₀.₂₅Ga₀.₇₅N(0001), the HSE06 barrier for electrons from Al₀.₂₅Ga₀.₇₅N into amorphous Al₂O₃, at its (0001) face, is 0.64 eV (30%) under one laboratory's measurement. On Al₂O₃ on Al₀.₂₅Ga₀.₇₅N(0001): The disorder of so small a cell leaves a built-in field of about 0.6 V/nm in the film, in HSE06, which shifts its levels with depth. The Al₂O₃ has partly ordered, following the crystal, with its O in five planes, so it is no true glass, though its band edges are taken as the glass's."}], "members": [{"member": "0%: a vacancy of O, with GaN", "note": "In HSE06's charge +3 the passivant has left the vacancy's neighbours, and bonds only to O217. The vacancy has itself moved or spread, so that charge's energies and levels include a rearrangement. This site's other passivants may count from the higher form, so their energies needn't compare with these. Bare: In HSE06's charge +2 the form given has rebonded, so that the defect left the site at which it was made, or spread into the glass. A level to a charge that stayed includes that rearrangement, which needn't be undone when the carrier returns. With the passivant: In HSE06 these atoms have left their sites in the clean stack, by up to 1.8 Å: in charge +3, O217; in charge −1, H286. The energies and levels of such a charge include that rearrangement.", "HSE06": 2.17, "HISS": 2.63, "TASK": 1.4, "r²SCAN": 1.44}, {"member": "25%: a vacancy of O, with Al₀.₂₅Ga₀.₇₅N", "note": "In HSE06's charge +3 the passivant has left the vacancy's neighbours, and bonds only to O217. The vacancy has itself moved or spread, so that charge's energies and levels include a rearrangement. In HSE06's charge +2 the passivant has left the vacancy's neighbours, and bonds only to O217. The vacancy has itself moved or spread, so that charge's energies and levels include a rearrangement. This site's other passivants may count from the higher form, so their energies needn't compare with these. Bare: In HSE06's charge +2 the form given has rebonded, so that the defect left the site at which it was made, or spread into the glass. A level to a charge that stayed includes that rearrangement, which needn't be undone when the carrier returns. Bare: In r²SCAN charge +2 lies 1.03 eV lower, by its relaxation alone, once the defect has moved in another way, which isn't counted here. With the passivant: In r²SCAN charge +3 lies 0.50 eV lower, by its relaxation alone, once the defect has moved to a site nearby, which isn't counted here. With the passivant: In HSE06 these atoms have left their sites in the clean stack, by up to 1.9 Å: in charge +3 and +2, O217. The energies and levels of such a charge include that rearrangement.", "HSE06": 2.11, "HISS": 2.52, "TASK": 1.46, "r²SCAN": 1.43}], "agreement": {"margin": 0.05, "HISS against HSE06": {"on_each_member's_sign": {"agree": 2, "disagree": 0}, "on_each_pair's_order": {"agree": 1, "disagree": 0}, "mean_difference": 0.435, "mean_absolute_difference_as_percent_of_the_mean_size": 20.3, "mean_absolute_difference_in_changes_between_members_as_percent_of_their_mean_size": 83.3}, "TASK against HSE06": {"on_each_member's_sign": {"agree": 2, "disagree": 0}, "on_each_pair's_order": {"agree": 0, "disagree": 1}, "mean_difference": -0.71, "mean_absolute_difference_as_percent_of_the_mean_size": 33.2, "mean_absolute_difference_in_changes_between_members_as_percent_of_their_mean_size": 200.0}, "r²SCAN against HSE06": {"on_each_member's_sign": {"agree": 2, "disagree": 0}, "on_each_pair's_order": {"agree": 0, "disagree": 0, "too_close_to_tell": 1}, "mean_difference": -0.705, "mean_absolute_difference_as_percent_of_the_mean_size": 32.9, "mean_absolute_difference_in_changes_between_members_as_percent_of_their_mean_size": 83.3}}}]}